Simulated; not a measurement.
{"formula": "Na3WF7", "space_group": "Cm", "property": "relaxed structure and formation energy", "method": {"name": "r²SCAN+U (U = 3 eV on W)", "program": "dft", "known_error": "On oxides and halides with a U in our tests, it missed measured formation enthalpies by 0.03 eV per atom and volumes by 1% on average. Its competing phases and elements may have used any of our builds. Put on one zero, their energies agreed within 0.13 meV per atom in nine of ten, but about one magnetic run in fifty ended in another state."}, "notes": ["A learned potential took the relaxation's first steps, and DFT finished it. No distortion of lower symmetry was looked for, except any that an order of spins or orbitals brings, so the crystal may be unstable against one.", "The values with spin–orbit coupling rest on a further run, with no atom moved and the spins started along c. All the others leave it out.", "The energies of the metals with a U, and of O₂, F₂ and Cl₂, each have a shift that is fitted to measured formation enthalpies.", "In our tests on fluorides of Cr and Co, the method favoured the metal's higher valence by about 0.2 eV per metal atom, which bears on the energy above the hull.", "A label such as Na1 counts that element's sites, in the structure's order.", "The formation energy is relative to bcc Na, W's fitted energy and F₂'s fitted energy.", "Our list of phases has no other structure of this formula, so none was compared.", "The formation energy isn't corrected for spin–orbit coupling.", "The gap in r²SCAN+U may be too narrow, but a U on Mo or W can also open a gap in a crystal that is really a metal.", "The magnetic orders were compared without spin–orbit coupling, which is strong on W, and can change which is lowest.", "r²SCAN+U can choose the wrong magnetic order, or give one to a crystal that really has none."], "caution": "Some of these results are doubtful; see the notes after them.", "structure": {"cell": {"a": 7.501, "b": 7.772, "c": 6.09, "beta": 124.03}, "sites": [["Na", "2a", 0, 0, 0], ["Na", "4b", 0.0264, 0.2718, 0.5683], ["W", "2a", 0.4753, 0, 0.0315], ["F", "2a", 0.1485, 0, 0.7601], ["F", "2a", 0.3575, 0, 0.2674], ["F", "2a", 0.6585, 0, 0.8812], ["F", "4b", 0.1766, 0.3318, 0.3098], ["F", "4b", 0.3952, 0.2304, 0.8357]], "relaxed_in": "r²SCAN+U (U = 3 eV on W)", "before_relaxation": {"source": "a calculated one from the Alexandria database", "space_group": "Cm", "cell": {"a": 7.632, "b": 7.974, "c": 6.229, "beta": 123.97}, "sites": [["Na", "2a", 0, 0, 0], ["Na", "4b", 0.0286, 0.2709, 0.5761], ["W", "2a", 0.4802, 0, 0.0414], ["F", "2a", 0.1517, 0, 0.7645], ["F", "2a", 0.3577, 0, 0.271], ["F", "2a", 0.6588, 0, 0.8841], ["F", "4b", 0.1819, 0.3327, 0.3207], ["F", "4b", 0.3984, 0.2302, 0.848]]}}, "values": {"formation_energy_eV_per_atom": -2.936, "energy_above_hull_meV_per_atom": 0, "band_gap_eV": 3.97, "gap_is_direct": false, "least_direct_gap_eV": 3.99, "density_g_per_cm3": 4.35, "volume_Å3_per_atom": 13.38, "magnetic_order": "ferromagnetic", "kind_of_order_is_decided_in_this_method": false, "net_moment_μB_per_formula_unit": 2.0, "band_gap_with_spin_orbit_eV": 3.85, "dimensions_of_bonding": 3, "is_polar": true, "nearest_neighbours_Å": {"W–F": 2.0, "Na–F": 2.23}, "neighbours": {"Na1": "7 F (5 at 2.23 to 2.28 and 2 at 3.03 Å)", "Na2": "7 F at 2.32 to 2.44 Å", "W": "7 F at 2.00 to 2.07 Å", "F1, F2, F3 and F5": "1 W at 2.03 to 2.07 Å and 3 Na at 2.23 to 2.38 Å", "F4": "1 W at 2.00 Å and 3 Na (1 at 2.32, 1 at 2.44 and 1 at 3.03 Å)"}, "shortest_distances_of_other_pairs_Å": {"Na–W": 3.46, "Na–Na": 3.46}, "lowest_mixture_of_other_formulas": [{"formula": "Na3WF8", "space_group": "C2/c", "share_of_atoms": 0.873, "formation_energy_eV_per_atom": -2.991, "structure_is_by_analogy": true}, {"formula": "NaF", "space_group": "Fm-3m", "share_of_atoms": 0.109, "formation_energy_eV_per_atom": -2.962, "structure_is_from": "the Materials Project"}, {"formula": "W", "share_of_atoms": 0.018}], "energy_above_that_mixture_meV_per_atom": -2}, "notes_on_the_results": {"notes": ["The hull is built from a list of measured and predicted phases of these elements, in the same method. Most of those were relaxed by a learned potential and then loosely by DFT, which in a few left the potential's cell as it was. Where a further search of such a phase's structure and magnetic order ended lower and lowers the hull, that result counts.", "The lowest orders that were compared lie within 1 meV per magnetic atom of each other, so in this method the crystal would order only below about 10 K, if at all, unless other pairs of spins couple more strongly.", "Through its 7 F, each Na shares edges with 6 Na and 3 W, and corners with 2 Na and 1 W. Through its 7 F, W shares edges with 9 Na, and corners with 3 Na.", "The relaxed crystal is itself among the listed phases, one from Alexandria.", "The lowest calculated mixture of competing phases rests on the fitted energy of W, with which that metal's compounds are usually off by 0.1 eV for each of its atoms, and seldom by over 0.3. Alloys and other metal-rich compounds of W are left out in r²SCAN+U, and one of them might lower the mixture.", "The magnetic order is undecided, since the lowest states are too close to rank with confidence.", "The gap depends on the order: in r²SCAN+U and on the same k-points, another state, with opposed spins and no net moment, has a gap that is 0.05 eV wider.", "Occupations of the d shells' natural orbitals, out of 1 for each spin, with U = 3 eV on W: W, majority 0.98 × 2, 0.26, 0.25, 0.23 and minority 0.24 × 2, 0.21, 0.13 × 2.", "The electrons with a U may settle in several states, and this is the lowest that a search found in this cell.", "The band gap is indirect, from a point near k = (0, 0.69, 0.5) to the zone-boundary point k = (1, 0, −0.5). At their nearest, the two edges' k-points lie 0.25 Å⁻¹ apart. Both edges of the gap belong to the majority spin. The least direct gap within one spin lies at the zone-boundary point k = (1, 0, −0.5). Here k is in the reciprocal axes of the conventional cell."]}, "run_times": {"relaxation_and_ground_state": ["The learned potential PET-MAD, first guess at the structure, which DFT may not use (11 atoms): 13 s on 4 vCPUs (Intel Xeon).", "r²SCAN+U single point, 12 runs: from 10 s (11 atoms, 60 k-points, light settings) to 43 s (22 atoms, 36 k-points, spin-polarised, light settings) on 4 vCPUs (Intel Xeon), summing to 4.0 min.", "r²SCAN+U single point, 4 runs (spin-polarised): from 8 s (22 atoms, 40 k-points, light settings) to 27 s (22 atoms, 147 k-points) on 16 vCPUs (AMD EPYC), summing to 69 s.", "r²SCAN+U search for the lowest filling of the orbitals, 2 runs (11 atoms, 16 k-points, spin-polarised, light settings): 10 to 23 s each on 4 vCPUs (Intel Xeon).", "r²SCAN+U relaxation (11 atoms, 60 k-points, spin-polarised, 6 steps): 10 s on 16 vCPUs (AMD EPYC).", "r²SCAN+U single point with band energies, 2 runs (11 atoms, 294 k-points, spin-polarised): 19 s (bands at 29 k-points) and 23 s (bands at 146 k-points) on 16 vCPUs (AMD EPYC).", "r²SCAN+U single point with band energies (11 atoms, 45 k-points, bands at 16 k-points, spin-polarised): 25 s on 4 vCPUs (Intel Xeon).", "r²SCAN+U+SOC single point with band energies, 2 runs (11 atoms, 45 k-points): 12 s (bands at 16 k-points) and 13 s (with a search for the band edges over many further k-points) on 16 vCPUs (AMD EPYC).", "Together these used 60 vCPU-minutes."]}}